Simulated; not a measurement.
{"formula": "C8H6CdClN3O3S", "space_group": "P2_1", "property": "spin–orbit splittings at the band edges", "method": {"name": "r²SCAN with spin–orbit coupling", "program": "dft", "known_error": "In our tests on 11 semiconductors with no atom heavier than tellurium, r²SCAN's split-off energies were typically 5% under the measured ones (in Carrier and Wei, arXiv:cond-mat/0403409), while its gaps are usually too narrow, and its spin splittings have had only one test against measurement (Sakano et al., arXiv:1205.3005)."}, "notes": ["The bands, and so the gap, were made self-consistent with spin–orbit coupling, with no atom moved.", "Coordinates of k are in the reciprocal axes of the conventional cell.", "The remaining notes are on the crystal's structure and ground state.", "The gap in r²SCAN+rVV10 is typically 20 to 30% too narrow, by our tests."], "values": {"r²SCAN_gap_without_the_coupling_eV": 4.33, "r²SCAN_gap_with_the_coupling_eV": 4.32, "valence_top_at": "Γ", "conduction_bottom_at": "zone-boundary point k = (0.5, 0, 0)", "valence_spin_splitting_meV": 0, "valence_spin_splitting_coefficient_α_eV_Å": "under 0.05", "conduction_spin_splitting_meV": 0, "conduction_spin_splitting_coefficient_α_eV_Å": "under 0.05"}, "structure": {"cell": {"a": 6.55, "b": 7.757, "c": 10.353, "beta": 99.32}, "sites": [["Cd", "2a", 0.0141, 0.0004, 0.4935], ["C", "2a", 0.0299, 0.7918, 0.9763], ["C", "2a", 0.0219, 0.247, 0.903], ["C", "2a", 0.12, 0.2872, 0.1352], ["C", "2a", 0.2216, 0.1964, 0.8919], ["C", "2a", 0.3192, 0.2371, 0.1228], ["C", "2a", 0.3714, 0.1898, 0.0029], ["C", "2a", 0.3964, 0.6041, 0.7204], ["C", "2a", 0.4344, 0.8801, 0.7006], ["O", "2a", 0.1212, 0.6124, 0.3226], ["O", "2a", 0.1305, 0.926, 0.3008], ["O", "2a", 0.3654, 0.7471, 0.1996], ["N", "2a", 0.2447, 0.6598, 0.6324], ["N", "2a", 0.2676, 0.834, 0.6203], ["N", "2a", 0.4815, 0.2391, 0.2333], ["H", "2a", 0.0849, 0.3222, 0.2303], ["H", "2a", 0.1864, 0.8317, 0.97], ["H", "2a", 0.2605, 0.1658, 0.7968], ["H", "2a", 0.4281, 0.4719, 0.7501], ["H", "2a", 0.4983, 1.0087, 0.7141], ["H", "2a", 0.4717, 0.6528, 0.0049], ["S", "2a", 0.1647, 0.7585, 0.2416], ["Cl", "2a", 0.2594, 0.2591, 0.5162]], "relaxed_in": "r²SCAN+rVV10", "starting_structure": "a measured one from the Crystallography Open Database"}, "ground_state": {"method": "r²SCAN+rVV10", "program": "dft", "energy_above_hull_meV_per_atom": 251, "magnetic_order": "none"}, "notes_on_the_results": {"notes": ["Without the coupling, neither edge is a threefold level that lies clear of the other bands, so no split-off energy is given.", "Spins at the valence edge: the band's two branches lie within 1 meV of each other. Near Γ they have no splitting that is linear in k, or one with a coefficient under 0.05 eV Å. The fit gives about 0.013, which is too small to be resolved here.", "Spins at the conduction edge: the band's two branches lie within 1 meV of each other. Near the zone-boundary point k = (0.5, 0, 0) they have no splitting that is linear in k, or one with a coefficient under 0.05 eV Å."]}, "run_times": {"this_property": ["r²SCAN single point, 2 runs (46 atoms): 13 s (24 k-points) and 26 s (90 k-points) on 16 vCPUs (AMD EPYC).", "r²SCAN single point with band energies, 2 runs (46 atoms, 24 k-points): 31 s (bands at 55 k-points) and 36 s (bands at 31 k-points) on 16 vCPUs (AMD EPYC).", "r²SCAN+SOC single point with band energies (46 atoms, 24 k-points, with a search for the band edges over many further k-points): 3.1 min on 16 vCPUs (AMD EPYC).", "Together these used 78 vCPU-minutes."]}}